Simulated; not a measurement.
{"formula": "Cu3TaTe4", "space_group": "P-43m", "property": "point defect", "of": {"defect": "interstitial Cu"}, "method": {"name": "DD-RSH-CAM supercell at one k-point, with the atoms held where r²SCAN+rVV10 left them after a search in PBEsol, and corrected for its size", "program": "VASP 6.6.1, with our DFT code for the band gap and the permittivities, and pydefect 0.10.1 for the correction", "known_error": "This sort of defect wasn't checked systematically, but donors' levels deeper than 0.1 eV were 0.4 eV from measured ones on average, and anion vacancies' 0.2 eV."}, "notes": ["Charges from +3 to −1 were calculated, in a supercell of 48 atoms whose images lie 10.2 Å apart. There, at one mean-value k-point, away from Γ, VASP relaxed nine defect structures with PBEsol, and then, with r²SCAN+rVV10, the best at each charge that the defect held. A relaxation stops, often at its first step in the second functional, once it is predicted to gain under 4 meV more in the first or 8 meV in the second, and that gain is counted. One that runs out of steps may have up to 50 meV left. The size correction (after Kumagai and Oba) uses a static permittivity of 9.2.", "Where Cu has a partly filled d or f shell, its levels are less sure, since its structures and spins come from semilocal functionals, and a hybrid too can misplace such a shell.", "Each charge's spin was chosen at a k-point that splits degenerate levels, and in PBEsol unless another came close there, so a higher one may be the true one. Only its likeliest places were calculated, so a lower one may have been missed. Only the nearest neighbours are listed, so longer bonds may be left out.", "The remaining notes are on the crystal's structure and ground state.", "r²SCAN+rVV10 puts Cu's and Ag's filled d levels too high, so such a compound's gap is typically 0.6 to 1.1 eV too narrow, and can close."], "caution": "Some of these results are doubtful; see the notes after them.", "values": {"host_band_gap_eV": 1.86, "stable_charges": [1, 0], "transition_levels": [{"charges": "+1/0", "above_valence_band_eV": null, "below_conduction_band_eV": null}]}, "structure": {"cell": {"a": 5.903}, "sites": [["Cu", "3c", 0, 0.5, 0.5], ["Ta", "1b", 0.5, 0.5, 0.5], ["Te", "4e", 0.2409, 0.2409, 0.2409]], "relaxed_in": "r²SCAN+rVV10", "starting_structure": "a calculated one from the Materials Project"}, "ground_state": {"method": "r²SCAN+rVV10", "program": "our DFT code", "energy_above_hull_meV_per_atom": 0, "magnetic_order": "none"}, "notes_on_the_results": {"notes": ["VASP then ran DD-RSH-CAM on three of the defect's structures and on the perfect cell, with the atoms held. Those are the states that were stable in r²SCAN or might become so, with any other spin that lay lowest in PBEsol but that neither of the two could hold, and the hybrid hasn't tested any other charge. The valence-band top is the perfect cell's highest level, moved by r²SCAN's step from its k-point to the true top, and the gap of 1.9 eV is DD-RSH-CAM's by our DFT code. These values leave out spin–orbit coupling, which narrows the ground state's gap by 0.09 eV. DD-RSH-CAM's share of exact exchange falls from 100% at short range to 11% at long range, which is the inverse of the crystal's electronic permittivity, and is half way between at 0.4 Å. Where a band edge is made of d levels whose shell isn't full, DD-RSH-CAM's gap can be far too wide: by 1 to 3 eV in the monoxides from MnO to NiO (Liu et al., 2020, J. Phys.: Condens. Matter 32, 015502). In our tests it is 0.7 eV too wide in TiO₂, whose shell is empty, and in LiCoO₂, whose cobalt has no moment, it is 6.5 eV where HSE06 gives 4.2. In our tests DD-RSH-CAM gives Cu₂O its measured gap, but makes those of CuCl, CuBr and CuI 0.5 to 0.8 eV too wide.", "A carrier is widely spread in the hybrid. In so small a cell its exchange with itself and the size correction then make its level too deep, so that isn't settled.", "A charge of −1 isn't counted, since its last carriers are probably the band's own, which only so small a cell holds near the defect.", "As the Fermi level rises through the gap, the defect's charge seems to go from +1 to 0, then −1. (+1/0) isn't settled, and came out 1.39 eV above the valence-band top and 0.47 eV below the conduction-band bottom. (0/−1) isn't settled, and came out 1.74 eV above the valence-band top and 0.12 eV below the conduction-band bottom.", "Counting from the valence-band top, the study from r²SCAN+rVV10's energies, in HSE06's gap of 1.7 eV, has (+1/0) at 1.33 eV. That puts (+1/0) 0.38 eV below HSE06's conduction-band bottom.", "At a charge of +1, it has 3 Cu at 2.59 to 2.63 Å, 3 Te at 2.72 to 2.78 Å and 1 Ta at 2.87 Å. At a charge of 0, with one unpaired electron and 63% of the atoms' spin on four Ta and one Cu, it has 3 Cu at 2.60 to 2.62 Å, 3 Te at 2.74 Å and 1 Ta at 2.84 Å. At a charge of −1, it has 3 Cu at 2.59 to 2.62 Å, 3 Te at 2.73 Å and 1 Ta at 2.81 Å.", "At a charge of 0 and −1 a carrier has a wide orbital, which in so small a cell gains up to 0.19 eV too much by exchange with itself, so it may be bound that much less."]}, "run_times": {"this_property": ["Our DFT code, r²SCAN DFPT permittivity and Born charges with their ground state (8 atoms, 5×5×5 k-mesh, further k-points of its own for the field's response): 28 s on 4 vCPUs (AMD EPYC).", "Our DFT code, RPA@r²SCAN dielectric matrix at one q-point with its ground state (8 atoms, 4 k-points, 858 empty bands, 150 eV screening cutoff): 11 s on 16 vCPUs (AMD EPYC).", "Our DFT code, DD-RSH-CAM single point (8 atoms, 5×5×5 k-mesh): 49 s on 16 vCPUs (AMD EPYC).", "Our DFT code, DD-RSH-CAM's screened stand-in single point with band energies (8 atoms, 5×5×5 k-mesh, bands at 6 k-points): 3.0 min on 16 vCPUs (AMD EPYC).", "Our DFT code, r²SCAN single point, 2 runs (8 atoms): 6 s (54 k-points) and 14 s (256 k-points) on 4 vCPUs.", "Our DFT code, r²SCAN single point with band energies, 3 runs (8 atoms): from 7 s (5×5×5 k-mesh, bands at 4 k-points) to 19 s (54 k-points, bands at 29 k-points) on 4 vCPUs, summing to 38 s.", "Our DFT code, HSE06 single point with band energies (8 atoms, 5×5×5 k-mesh, bands at 6 k-points): 1.9 min on 16 vCPUs (Intel Xeon).", "Our DFT code, r²SCAN DFPT Γ-point phonons, permittivity and Born charges with their ground state (8 atoms, 5×5×5 k-mesh, further k-points of its own for the field's response): 22 s on 16 vCPUs (AMD EPYC).", "pydefect, finite-size charge corrections, 12 runs: 2 to 3 s each on 4 vCPUs, summing to 28 s.", "Its runs, timed or not, include those on the perfect crystal, and the semilocal search for the defect's structures."]}}